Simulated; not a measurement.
{"formula": "V2Ni3Pd4", "space_group": "C2/m", "property": "orbital make-up of the electronic states", "method": {"name": "r²SCAN, with Löwdin's projections of the states", "program": "our DFT code", "known_error": "In our tests on 61 crystals, our DFT code and VASP agreed within 0.05 eV on a centre and 1 point on a share nine times in ten, but another choice of orbitals often changes a share by 10 to 60% of itself, and typically moves a centre by 0.1 eV, or by 0.3 for an early metal's d and 0.7 for a metal's p."}, "notes": ["Our DFT code projects the states on free atoms' orbitals, made orthogonal by Löwdin's method, and our own script averages over energy, so counts and shares are approximate.", "A shell's centre is the mean energy of the middle 80% of its filled states, over all its element's atoms, and its marks are the means around their 10% and 90% points. Its count includes its share of the bonds, so a formally empty shell has one too.", "Energies are from the Fermi level, and states are counted down to −12 eV, or −17 for V 3d. A shell may have gaps between its marks, so its centre is a mean and needn't be a level. Weight in a distant band can pull a mark far out, and the centre too.", "Densities of states are of both spins, and are converged to about 5%, except beside narrow peaks and in dips. Those at the Fermi level are averaged over about 0.1 eV, so beside a steep edge they take in its tail.", "The rest of the states lies in shells that aren't named, such as most elements' outer s, or in no orbital, as between the atoms. Most metals' empty p shells aren't projected on, so their neighbours' counts and shares take in part of that weight."], "caution": "The crystal's structure or ground state is in some doubt; see the notes after the results.", "structure": {"cell": {"a": 8.4, "b": 3.726, "c": 7.858, "beta": 108.24}, "sites": [["V", "4i", 0.326, 0, 0.7646], ["Ni", "2a", 0, 0, 0], ["Ni", "4i", 0.3292, 0, 0.4477], ["Pd", "4i", 0.0087, 0, 0.3347], ["Pd", "4i", 0.3351, 0, 0.1109]], "relaxed_in": "r²SCAN", "starting_structure": "a calculated one from the Alexandria database"}, "values": {"filled_shells": {"V 3d": {"electrons_per_atom": 3.8, "centre_eV": -2.1, "lower_mark_eV": -4.8, "upper_mark_eV": -0.3}, "Ni 3d": {"electrons_per_atom": 8.8, "centre_eV": -1.63, "lower_mark_eV": -3.7, "upper_mark_eV": -0.5}, "Pd 4d": {"electrons_per_atom": 9.2, "centre_eV": -3.63, "lower_mark_eV": -5.3, "upper_mark_eV": -1.3}}, "states_at_the_fermi_level_per_eV_per_atom": 0.84, "mean_states_per_eV_per_atom_in_ranges_from_the_fermi_level": {"−1.5 to 0 eV": 1.57, "−0.3 to 0 eV": 1.22, "0 to 0.3 eV": 0.68, "0 to 1.5 eV": 0.97}, "shares_at_the_fermi_level_percent": {"Ni 3d": 38, "V 3d": 33, "Pd 4d": 16, "the rest": 14}, "states_at_the_fermi_level_per_eV_per_atom_of_its_element": {"V 3d": 1.24, "Ni 3d": 0.95, "Pd 4d": 0.3}}, "ground_state": {"method": "r²SCAN", "program": "our DFT code", "energy_above_hull_meV_per_atom": 72, "magnetic_order": "antiferromagnetic"}, "notes_on_the_results": {"notes": ["Within 1.5 eV of the Fermi level the density of states, per eV and atom and averaged over about 0.1 eV, is highest (2.01) at −1.05 eV. Within 1.5 eV of the Fermi level it is lowest (0.62) at +0.30 eV.", "The remaining notes are on the crystal's structure and ground state.", "Only some starts reach its moments, and DFT often gives such a metal moments that the real one lacks, so this one's may not be real."]}, "run_times": {"this_property": ["Our DFT code, r²SCAN single point with density of states (18 atoms, 240 k-points, 1,350-point k-mesh for the density of states, spin-polarised): 5.1 min on 16 vCPUs (AMD EPYC)."]}}